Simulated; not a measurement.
{"reaction": "[Co(H₂O)₆]³⁺ + SO₄²⁻ ⇌ [Co(SO₄)(H₂O)₅]⁺ + H₂O", "what": "Binding of SO₄²⁻, to give Co(III) with 1 × sulfate, at a net charge of +1", "ligand": {"name": "sulfate", "as_a_neutral_molecule": "H₂SO₄", "SMILES_without_its_movable_protons,_and_with_its_donors_numbered": "[O-:1]S([O-:2])(=[O:3])=[O:4]"}, "about": "An equilibrium in water at 25 °C and infinite dilution, of the sort that decides what wet etches, cleans and polishes dissolve and keep in solution. A complex here has one central atom, and is given in its lowest form found, with whatever number of bound waters that has. Ions and ligands are crossed to fill series, so many of these species would really precipitate, polymerise or react further, or form too slowly to be seen, and none of that is considered.", "series": ["Binding of SO₄²⁻, to give M(III) with 1 × sulfate, at a net charge of +1", "Binding of L, with a charge of −2, to give Co(III) with 1 × L, at a net charge of +1", "Binding of SO₄²⁻, to give Co(III) with n × sulfate, at a net charge of +3 − 2n"], "method": {"solvent": "There are two models of the water, both inside a continuum. The fuller one gives each solute 12 explicit outer waters, beyond any that are bound to its centre. The other has no outer waters. The continuum has no hydrogen bonds, and hydrates small or highly charged ions too weakly, so without outer waters a reaction that neutralises charge is often too favourable by many powers of ten.", "structures": "The learned potential OrbMol-v2, with a cheap continuum and corrections from DFT, searched the number of bound waters, the donors, the protons' places, the shape and the conformation. The lowest forms were then relaxed in B3LYP-D4 by PySCF, in C-PCM water with SMD's radii, with def2-SVP on H to F, def2-TZVP on heavier atoms (less the main groups' f functions), and diffuse functions on N, chalcogens and halogens. They were ranked by their free energy in ωB97M-V, the main method, less 8 kJ/mol for each bound water, which is our estimate of its gain from outer waters. The lowest was given outer waters, as were any close second and any likely form with one or two more bound waters, which may last only among outer ones. The lowest of those was then taken, by that method and the potential's vibrations, or by DFT's own where those were in doubt. It's used in every method. The model with no outer waters uses the form from which that cluster was begun, which needn't be its own lowest. Except under its clusters, a species is described below as it is with no outer waters.", "outer_waters": "The learned potential searched about 250 arrangements of the outer waters on that form, and B3LYP-D4 relaxed the whole of the likeliest cluster in which the solute keeps its protons and ligands. Its vibrations are from one-sided differences of DFT's forces, less the potential's estimate of their anharmonic error. A solute X has the chemical potential of X(H₂O)₁₂, less that of (H₂O)₁₂ at a twelfth of the liquid's concentration. One minimum so stands for the liquid's many arrangements. Bound waters may come off as it relaxes, which leaves more than 12 outer ones, and those further ones are subtracted at water's own chemical potential. The solute's conformation isn't searched again among the waters, so it may keep an inner hydrogen bond that they would really open. A free ligand, or an ion with only water's ligands, usually has the mean of two or three independent searches. Any CCSD(T) value with outer waters is ωB97M-V's, plus what CCSD(T) changes in the reaction without them, in which each proton is for this counted as H₃O⁺ less H₂O. There is none if a species has another form among the waters.", "free_energies": "All methods share the terms for nuclear motion: a rigid rotor with B3LYP-D4's unscaled harmonic vibrations, from differences of its forces, with Grimme's free-rotor entropy for modes under about 100 cm⁻¹. Small imaginary wavenumbers, which waters' nearly free turns often give, count as real. The terms include the spin's multiplicity and the symmetry number, which for a complex and its clusters is that of its donors on the nearest ideal polyhedron, halved if it's chiral and its ligand isn't. A linear complex has the whole molecule's, if that is larger. Other forms, conformers and orbital degeneracy aren't counted. Solutes are at 1 mol/L, and water is the pure liquid.", "stand_ins": "So it searched again, with a closed-shell element standing in for the centre, for the forms of [Co(SO₄)(H₂O)₅]⁺. DFT relaxed both results with the real element, and the second was taken if it was clearly lower or a new form.", "energies": "Final energies are single points by PySCF, in the def2-TZVPD basis with density fitting, in SMD's continuum of water at 25 °C, with SMD18's radii for Br and I and at least 2 Å for each metal. Elements past Kr have def2's scalar-relativistic core potentials, and there is no other relativity, no spin–orbit coupling and no counterpoise correction. The second continuum is C-PCM, with 1.2 times the van der Waals radii (1.32 Å for H, and at least 2.4 Å for metals) and no surface tensions. The values in a vacuum are on the same structures. There most ions with two or more negative charges don't bind their last electrons, which only the basis holds in. CCSD(T) is a composite estimate of its basis limit in a vacuum, with ωB97M-V's solvation energy added: Hartree–Fock in quadruple zeta, MP2's correlation extrapolated from triple and quadruple zeta (both by PySCF), and Psi4's DLPNO-CCSD(T) less its local MP2 in triple zeta, with its normal cut-offs, but for a tight one on pairs and looser ones on triples. The bases are jun-cc-pV(n+d)Z for H, B to F and Al to Cl, cc-pwCVnZ for the d block, and aug-cc-pwCVnZ less its highest diffuse shell for the heavier p block, with core potentials from Cu on. The d block's outer cores and the heavier p block's d shells are correlated, and other cores are frozen. On 14 small reactions of ours, the local approximation was 0.014 eV (0.6% of their mean size) from canonical CCSD(T) on average, and at most 0.04 eV (3%), and bound every complex a little too weakly.", "water": "With outer waters, a water molecule's chemical potential is the step from (H₂O)₁₂ to (H₂O)₁₃, by the means of about 16 searches of each. Without them, it's that of one molecule in the continuum, at 55.34 mol/L.", "properties": "Charges, spins and Wiberg's bond orders are of ωB97M-V's orbitals in SMD, in intrinsic atomic orbitals that are built on the free atoms' Hartree–Fock orbitals. The frontier levels are that calculation's too, where the lowest empty one is often a diffuse state, and the dipole is about the centre of mass.", "tests": "Of 464 species that were searched again with twice the starts, 13 came out over 14 kJ/mol lower with outer waters, which is 2.5 powers of ten in a constant, and 13 as much higher. The largest fall was 25 kJ/mol. Of 925 searches of outer waters on ions that had several, 1 ended over 25 kJ/mol above their middle one, or the lower of two. Such a stray is left out, but wouldn't be noticed in a complex with a ligand, which nearly always has only one. In 189 reactions with no outer waters, ωB97M-V/def2-QZVPPD was 2.9 kJ/mol from the main method on average (4.2% of their free energies' mean size). In 189 reactions with no outer waters, ωB97M-V by Psi4 was 0.9 kJ/mol from the main method on average (1.3% of their free energies' mean size).", "runs": "The runs below include those on rival forms, whose warnings needn't apply to the forms that are used."}, "results": [{"model": "with 12 outer waters", "equation": "[Co(H₂O)₆]³⁺ + SO₄²⁻ ⇌ [Co(SO₄)(H₂O)₅]⁺ + H₂O", "known_error": "Against 553 binding constants that were measured, or follow from measured constants, ωB97M-V's values with 12 outer waters were 2.5 powers of ten off on average (50% of their mean size), with a mean error of +1.8. The other methods' average misses were: PBE0-D3(BJ) 3.3, r²SCAN-D4 2.9, CCSD(T) 2.5 (on 131). Between like-charged cases that differ only in the ion or the ligand, the 2741 changes were off by 67% of their measured mean size, and 92% of the 1754 of a power of ten or more had the right sign. Within one oxidation state, the 2708 changes were off by 67% of their measured mean size, and 92% of the 1736 of a power of ten or more had the right sign. The check of ωB97M-V, whose marks were 2 powers of ten, 50% and 85%, was missed. For the 270 with a ligand that we class, like this one, as binding by one donor, the mean error was +0.3, with a standard deviation of 1.9. For the 22 with this case's charges, the mean error was +1.6, with a standard deviation of 1.7. For the 2 with this ion, the mean error was +4.0. For the 24 with this ligand, the mean error was +0.9, with a standard deviation of 1.7.", "scatter": "Independent searches of one solute's outer waters scatter by about 6 kJ/mol, which here is a standard deviation of about 1.3 in the value.", "log₁₀ K of binding": {"ωB97M-V": 7.1, "PBE0-D3(BJ)": 8.9, "r²SCAN-D4": 8.7, "CCSD(T)": 10.4}, "agreement": "The 4 methods agree in sign, and span 3.3, or 46% of ωB97M-V's value. They share the structures and the model of the water, whose errors aren't in that spread."}, {"model": "with no outer waters", "equation": "[Co(H₂O)₆]³⁺ + SO₄²⁻ ⇌ [Co(SO₄)(H₂O)₅]⁺ + H₂O", "known_error": "Against 553 binding constants that were measured, or follow from measured constants, ωB97M-V's values with no outer waters were 9.3 powers of ten off on average (185% of their mean size), with a mean error of +9.3. The other methods' average misses were: PBE0-D3(BJ) 10.0, r²SCAN-D4 10.1, LC-ωPBE-D3(BJ) 10.4, CCSD(T) 9.1 (on 188). Between like-charged cases that differ only in the ion or the ligand, the 2741 changes were off by 121% of their measured mean size, and 93% of the 1754 of a power of ten or more had the right sign. Within one oxidation state, the 2708 changes were off by 120% of their measured mean size, and 93% of the 1736 of a power of ten or more had the right sign. The check of ωB97M-V, whose marks were 2 powers of ten, 50% and 85%, was missed. For the 270 with a ligand that we class, like this one, as binding by one donor, the mean error was +6.9, with a standard deviation of 5.1. For the 22 with this case's charges, the mean error was +14.4, with a standard deviation of 6.3. For the 2 with this ion, the mean error was +27.5. For the 24 with this ligand, the mean error was +8.6, with a standard deviation of 3.5.", "log₁₀ K of binding": {"ωB97M-V": 19.8, "PBE0-D3(BJ)": 21.7, "r²SCAN-D4": 23.0, "LC-ωPBE-D3(BJ)": 20.2, "CCSD(T)": 23.1}, "agreement": "The 5 methods agree in sign, and span 3.3, or 17% of ωB97M-V's value. They share the structures and the model of the water, whose errors aren't in that spread.", "in_another_continuum": {"ωB97M-V in C-PCM": 33.9}}], "free_energy's_parts_kJ_per_mol": {"ωB97M-V energy in a vacuum": -2581.8, "ωB97M-V SMD solvation": 2458.2, "B3LYP-D4 nuclear motion, with spin and symmetry": 10.7, "total with no outer waters": -112.9, "ωB97M-V change to the model with outer waters": 72.7, "total with 12 outer waters": -40.3}, "species": [{"species": "[Co(H₂O)₆]³⁺", "spin": "singlet", "spins_tried": ["singlet", "quintet"], "coordination_number": 6, "shape": "octahedral", "bonds_to_the_centre": [{"donor": "H₂O", "B3LYP-D4_lengths_Å": [1.91, 1.91, 1.911, 1.911, 1.911, 1.911], "ωB97M-V_bond_orders": [0.37, 0.37, 0.37, 0.37, 0.37, 0.36]}], "ωB97M-V_charges_e": {"Co": 1.54, "H₂O, on average": 0.24}, "most_positive_proton": {"on": "O", "ωB97M-V_charge_e": 0.46, "B3LYP-D4_bond_length_Å": 0.976}, "ωB97M-V_levels_eV": {"highest filled": -13.419, "lowest empty": -1.628}, "ωB97M-V_dipole_D": 0.04, "ωB97M-V_SMD_solvation_energy_kJ_per_mol": -2060.3, "CCSD_T1_diagnostic": 0.0243, "B3LYP-D4_zero_point_energy_kJ_per_mol": 414.8, "B3LYP-D4_symmetric_stretch_of_the_bonds_to_the_centre_cm⁻¹": 479, "symmetry_number": 24, "searched": {"relaxations by the learned potential": 660, "constitutions ranked by DFT": 13, "forms that DFT began to relax": 17}, "other_forms": [{"form": "[Co(H₂O)₆]³⁺", "spin": "quintet", "shape": "octahedral", "donors": {"H₂O": 6}, "free_energy_above_it_with_no_outer_waters_kJ_per_mol": {"ωB97M-V": 48.0, "PBE0-D3(BJ)": 7.3, "r²SCAN-D4": 40.2, "LC-ωPBE-D3(BJ)": 44.9}}], "its_clusters_with_outer_waters": [{"hydrogen_bonds_given_to_the_outer_waters": 12, "hydrogen_bonds_taken_from_them": 1, "ωB97M-V_charge_on_them_e": 1.0, "B3LYP-D4_bonds_to_the_centre_Å": {"H₂O": [1.903, 1.908, 1.917, 1.922, 1.932, 1.935]}, "ωB97M-V_chemical_potential_less_that_with_no_outer_waters_kJ_per_mol": -106.9}, {"hydrogen_bonds_given_to_the_outer_waters": 12, "hydrogen_bonds_taken_from_them": 2, "ωB97M-V_charge_on_them_e": 1.0, "B3LYP-D4_bonds_to_the_centre_Å": {"H₂O": [1.906, 1.911, 1.916, 1.928, 1.935, 1.939]}, "ωB97M-V_chemical_potential_less_that_with_no_outer_waters_kJ_per_mol": -105.2}, {"hydrogen_bonds_given_to_the_outer_waters": 12, "hydrogen_bonds_taken_from_them": 0, "ωB97M-V_charge_on_them_e": 1.06, "B3LYP-D4_bonds_to_the_centre_Å": {"H₂O": [1.906, 1.91, 1.916, 1.918, 1.925, 1.927]}, "ωB97M-V_chemical_potential_less_that_with_no_outer_waters_kJ_per_mol": -120.7}]}, {"species": "SO₄²⁻", "spin": "singlet", "ωB97M-V_most_negative_donor's_charge_e": -1.14, "ωB97M-V_levels_eV": {"highest filled": -9.054, "lowest empty": 1.174}, "ωB97M-V_dipole_D": 0.01, "ωB97M-V_SMD_solvation_energy_kJ_per_mol": -984.4, "CCSD_T1_diagnostic": 0.0166, "B3LYP-D4_zero_point_energy_kJ_per_mol": 39.5, "symmetry_number": 12, "searched": {"relaxations by the learned potential": 176, "constitutions ranked by DFT": 1, "forms that DFT began to relax": 1}, "its_clusters_with_outer_waters": [{"hydrogen_bonds_given_to_the_outer_waters": 0, "hydrogen_bonds_taken_from_them": 10, "ωB97M-V_charge_on_them_e": -0.57, "ωB97M-V_chemical_potential_less_that_with_no_outer_waters_kJ_per_mol": -30.4}, {"hydrogen_bonds_given_to_the_outer_waters": 0, "hydrogen_bonds_taken_from_them": 9, "ωB97M-V_charge_on_them_e": -0.55, "ωB97M-V_chemical_potential_less_that_with_no_outer_waters_kJ_per_mol": -24.2}, {"hydrogen_bonds_given_to_the_outer_waters": 0, "hydrogen_bonds_taken_from_them": 10, "ωB97M-V_charge_on_them_e": -0.57, "ωB97M-V_chemical_potential_less_that_with_no_outer_waters_kJ_per_mol": -30.1}]}, {"species": "[Co(SO₄)(H₂O)₅]⁺", "spin": "singlet", "spins_tried": ["singlet", "quintet"], "coordination_number": 6, "shape": "octahedral", "opposite_each_other": ["H₂O and H₂O", "H₂O and H₂O", "H₂O and sulfuryl O of SO₄"], "bonds_to_the_centre": [{"donor": "sulfuryl O of SO₄", "B3LYP-D4_lengths_Å": [1.884], "ωB97M-V_bond_orders": [0.45]}, {"donor": "H₂O", "B3LYP-D4_lengths_Å": [1.915, 1.916, 1.927, 1.927, 1.942], "ωB97M-V_bond_orders": [0.38, 0.38, 0.34, 0.34, 0.31]}], "ωB97M-V_charges_e": {"Co": 1.5, "SO₄": -1.44, "H₂O, on average": 0.19}, "most_positive_proton": {"on": "O", "ωB97M-V_charge_e": 0.455, "B3LYP-D4_bond_length_Å": 0.975}, "ωB97M-V_levels_eV": {"highest filled": -10.501, "lowest empty": -1.07}, "ωB97M-V_dipole_D": 27.26, "ωB97M-V_SMD_solvation_energy_kJ_per_mol": -555.7, "CCSD_T1_diagnostic": 0.0286, "B3LYP-D4_zero_point_energy_kJ_per_mol": 392.1, "symmetry_number": 4, "searched": {"relaxations by the learned potential": 1320, "constitutions ranked by DFT": 57, "forms that DFT began to relax": 29}, "other_forms": [{"form": "[Co(SO₄)(H₂O)₄]⁺", "spin": "singlet", "shape": "octahedral", "donors": {"sulfuryl O of SO₄": 2, "H₂O": 4}, "free_energy_above_it_with_no_outer_waters_kJ_per_mol": {"ωB97M-V": -1.4, "PBE0-D3(BJ)": 2.8, "r²SCAN-D4": 4.8, "LC-ωPBE-D3(BJ)": -3.2}}, {"form": "[Co(HSO₄)(OH)(H₂O)₄]⁺", "spin": "quintet", "shape": "octahedral", "donors": {"sulfuryl O of HSO₄": 1, "H₂O": 4, "OH": 1}, "the_ligands'_movable_protons_are_on": {"sulfuryl O": 1}, "free_energy_above_it_with_no_outer_waters_kJ_per_mol": {"ωB97M-V": 41.1, "PBE0-D3(BJ)": 7.5, "r²SCAN-D4": 35.4, "LC-ωPBE-D3(BJ)": 37.7}}], "B3LYP-D4_harmonic_wavenumbers_cm⁻¹": "32 98 132 135 159 196 204 215 225 238 251 259 281 291 299 327 416 424 435 445 448 464 495 505 516 566 614 638 641 652 712 783 810 818 842 855 885 994 1020 1064 1108 1209 1569 1595 1610 1612 1624 2997 3023 3684 3688 3700 3728 3731 3756 3764 3767", "B3LYP-D4_atoms_Å": "Co 0.000 0.000 0.000; O -0.589 -1.102 -1.411; S -2.086 -1.277 -1.806; O -2.101 -2.209 -2.916; O -2.781 -1.785 -0.604; O -2.586 0.068 -2.166; O 1.155 -1.452 0.520; O 1.293 0.736 -1.225; O 0.791 1.060 1.422; O -1.317 -0.660 1.226; O -1.196 1.428 -0.446; H 1.201 -2.127 -0.182; H 2.220 0.614 -0.948; H -0.707 2.184 -0.820; H 0.174 1.200 2.164; H -0.916 -1.301 1.841; H -1.820 1.106 -1.170; H 2.073 -1.183 0.709; H 1.063 1.951 1.137; H -2.003 -1.171 0.692; H 1.209 0.295 -2.091", "forms_compared_with_outer_waters": {"about": "Each is from its own search, and as DFT left it. Their free energies are by ωB97M-V and the learned potential's vibrations, and are unsure by about 10 kJ/mol. ", "forms": [{"form": "[Co(SO₄)(H₂O)₅]⁺", "spin": "singlet", "shape": "octahedral", "donors": {"sulfuryl O of SO₄": 1, "H₂O": 5}, "free_energy_kJ_per_mol": 0}, {"form": "[Co(SO₄)(H₂O)₄]⁺", "spin": "singlet", "shape": "octahedral", "donors": {"sulfuryl O of SO₄": 2, "H₂O": 4}, "free_energy_kJ_per_mol": 26}]}, "its_clusters_with_outer_waters": [{"hydrogen_bonds_given_to_the_outer_waters": 8, "hydrogen_bonds_taken_from_them": 5, "ωB97M-V_charge_on_them_e": 0.57, "B3LYP-D4_bonds_to_the_centre_Å": {"sulfuryl O of SO₄": [1.91], "H₂O": [1.898, 1.91, 1.928, 1.93, 1.941]}, "ωB97M-V_chemical_potential_less_that_with_no_outer_waters_kJ_per_mol": -75.5}], "the_first_cluster's_B3LYP-D4_atoms_Å": "Co 0.000 0.000 0.000; O -0.795 -1.300 -1.152; S -2.212 -1.865 -1.044; O -2.363 -2.807 -2.151; O -2.324 -2.526 0.275; O -3.156 -0.729 -1.140; O 1.586 -1.063 -0.031; O 0.474 0.960 -1.567; O 0.934 1.320 1.049; O -0.566 -0.936 1.604; O -1.618 1.040 0.159; H 1.621 -1.781 -0.728; H 1.415 1.280 -1.645; H -1.585 1.884 -0.380; H 0.549 1.371 1.973; H 0.142 -1.563 1.965; H -2.363 0.525 -0.249; H 2.430 -0.547 -0.025; H 0.829 2.240 0.645; H -1.311 -1.538 1.353; H 0.274 0.464 -2.419; O 0.061 -0.066 -3.955; H 0.026 -1.051 -3.963; H 0.956 0.182 -4.294; O -0.112 -2.817 -3.743; H -0.972 -2.911 -3.272; H -0.152 -3.414 -4.505; O 0.638 3.705 -0.026; H 1.406 3.910 -0.582; H -0.110 3.587 -0.654; O -1.677 3.136 -1.485; H -2.435 3.728 -1.362; H -1.926 2.521 -2.227; O -0.264 1.246 3.414; H 0.306 1.079 4.181; H -0.634 0.375 3.177; O 2.964 1.817 -1.977; H 3.419 1.473 -1.171; H 3.056 2.781 -1.945; O -2.388 1.193 -3.258; H -1.565 0.790 -3.605; H -2.729 0.538 -2.618; O 1.592 -3.154 -1.640; H 1.052 -3.082 -2.468; H 2.435 -3.557 -1.897; O 3.625 0.655 0.376; H 4.428 0.472 0.888; H 2.996 1.089 0.984; O 1.022 -2.789 2.553; H 1.968 -2.617 2.428; H 0.775 -3.424 1.830; O 0.062 -4.266 0.471; H 0.587 -3.944 -0.295; H -0.790 -3.792 0.408; O 2.652 0.645 -4.505; H 2.825 1.315 -5.183; H 2.863 1.083 -3.650"}], "run_times": ["a search by a learned potential (OrbMol-v2, with a cheap continuum), with single points by B3LYP-D4 in C-PCM water in PySCF, 5 runs (3 to 22 atoms): 18 to 264 s each on 8 vCPUs (AMD EPYC, Intel Xeon).", "relaxation of the likeliest forms by B3LYP-D4 in C-PCM water, in PySCF, 5 runs (19 to 22 atoms): 275 to 1,758 s each on 8 vCPUs (AMD EPYC, Intel Xeon).", "a search by a learned potential (OrbMol-v2, with a cheap continuum), with single points and forces by B3LYP-D4 in C-PCM water in PySCF, 2 runs (19 to 22 atoms): 164 to 207 s each on 8 vCPUs (AMD EPYC, Intel Xeon).", "relaxation of the likeliest forms by B3LYP-D4 in C-PCM water, in PySCF, 2 runs (3 to 5 atoms): 17 to 28 s each on 4 vCPUs (AMD EPYC).", "vibrations by B3LYP-D4 in C-PCM water, in PySCF, 2 runs (3 to 5 atoms): 5 to 33 s each on 4 vCPUs (AMD EPYC).", "def2-TZVPD single points in PySCF, in four functionals in SMD water, and in ωB97M-V also in C-PCM and a vacuum, 21 runs (3 to 22 atoms): 11 to 2,307 s each on 4 vCPUs (AMD EPYC, Intel Xeon).", "vibrations by B3LYP-D4 in C-PCM water, in PySCF, 6 runs (18 to 21 atoms): 277 to 767 s each on 16 vCPUs (AMD EPYC, Intel Xeon).", "a search of outer waters by a learned potential (OrbMol-v2, with a cheap continuum), 8 runs (41 to 57 atoms): 677 to 1,279 s each on 32 vCPUs (AMD EPYC, Intel Xeon).", "relaxation with outer waters by B3LYP-D4 in C-PCM water, in PySCF, 8 runs (41 to 57 atoms): 546 to 1,732 s each on 16 vCPUs (AMD EPYC, Intel Xeon).", "vibrations with outer waters by B3LYP-D4 in C-PCM water, in PySCF, 12 runs (41 to 57 atoms): 1,433 to 3,100 s each on 32 vCPUs (AMD EPYC, Intel Xeon).", "def2-TZVPD single points in PySCF, in three functionals in SMD water, 6 runs (41 to 55 atoms): 486 to 1,646 s each on 16 vCPUs (AMD EPYC).", "a search by a learned potential (OrbMol-v2, with a cheap continuum), with single points by B3LYP-D4 in C-PCM water in PySCF, 2 runs (21 atoms): 327 to 1,767 s each on 16 vCPUs (AMD EPYC).", "a search by a learned potential (OrbMol-v2, with a cheap continuum), with single points and forces by B3LYP-D4 in C-PCM water in PySCF, 3 runs (21 atoms): 332 to 587 s each on 16 vCPUs (AMD EPYC, Intel Xeon).", "a search by a learned potential (OrbMol-v2, with a cheap continuum and a closed-shell stand-in for the centre), with single points and forces by B3LYP-D4 in C-PCM water in PySCF (21 atoms): 495 s on 16 vCPUs (AMD EPYC).", "relaxation of the likeliest forms by B3LYP-D4 in C-PCM water, in PySCF, 3 runs (21 atoms): 482 to 3,722 s each on 16 vCPUs (AMD EPYC, Intel Xeon).", "def2-TZVPD single points in PySCF, in three functionals in SMD water, 2 runs (54 to 57 atoms): 1,129 to 1,478 s each on 32 vCPUs (AMD EPYC, Intel Xeon)."]}